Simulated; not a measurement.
{"formula": "BaMgBe2Cl8", "space_group": "R-3", "property": "effective masses", "method": {"name": "r²SCAN without spin–orbit coupling or phonons, as the bare bands' conductivity masses, averaged over each edge's carriers at 300 K", "program": "The DFT code and BoltzTraP2 26.3.1", "known_error": "We have no test on bands as narrow as its holes', whose masses depend strongly on the functional, and whose real carriers often hop as small polarons, while in our tests the electrons' masses of 12 semiconductors were 8% off HSE06's."}, "notes": ["A carrier's mass is the harmonic mean over directions.", "The distance to the next band is the least at one k-point, among the states within 0.1 eV of the edge.", "Spin–orbit coupling splits a degenerate valence top, and can make the holes' density-of-states mass lighter.", "Coordinates of k are in the reciprocal axes of the conventional cell.", "The remaining notes are on the crystal's structure and ground state.", "The gap of a halide in r²SCAN is typically 25 to 35% too narrow, by our tests."], "structure": {"cell": {"a": 5.972, "c": 25.728}, "sites": [["Ba", "3a", 0, 0, 0], ["Mg", "3b", 0, 0, 0.5], ["Be", "6c", 0, 0, 0.2472], ["Cl", "6c", 0, 0, 0.3257], ["Cl", "18f", 0.003, 0.3264, 0.7753]], "relaxed_in": "r²SCAN", "starting_structure": "a calculated one from the Alexandria database"}, "values": {"electron_mass_mₑ": 0.75, "electron_masses_by_direction_mₑ": {"in the ab plane": 0.73, "along c": 0.8}, "electron_density_of_states_mass_mₑ": 1.6, "effective_density_of_conduction_states_at_300_K_per_cm3": 5e+19, "conduction_bottom_at": "zone-boundary point k = (0, 0.5, 1)", "distance_to_the_next_conduction_band_eV": 0.74, "hole_mass_mₑ": 9.9, "hole_masses_by_direction_mₑ": {"in the ab plane": 9.6, "along c": 11}, "hole_density_of_states_mass_mₑ": 17, "effective_density_of_valence_states_at_300_K_per_cm3": 1.8e+21, "valence_top_at": "Γ", "distance_to_the_next_valence_band_eV": 0.0}, "ground_state": {"method": "r²SCAN", "program": "dft", "energy_above_hull_meV_per_atom": 27, "magnetic_order": "none"}, "notes_on_the_results": {"notes": ["Two bands meet at the valence top, to within 5 meV."]}, "run_times": {"this_property": ["r²SCAN single point with band energies, 3 runs (12 atoms, 32 k-points): from 8 s (bands at 1 k-point) to 23 s (bands at 59 k-points) on 4 vCPUs (Intel Xeon), summing to 48 s.", "r²SCAN single point with band energies, 4 runs (12 atoms, 32 k-points): from 13 s (bands at 262 k-points) to 19 s (bands at 320 k-points) on 16 vCPUs (Intel Xeon), summing to 65 s.", "BoltzTraP2, band interpolation and Boltzmann transport (12 atoms, 9 bands, 587 irreducible k-points): 18 s on 4 vCPUs (AMD EPYC).", "Together these used 22 vCPU-minutes."]}}